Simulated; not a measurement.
{"formula": "Ce6CdSi2S14", "space_group": "P3", "property": "relaxed structure and formation energy", "method": {"name": "r²SCAN", "program": "dft", "known_error": "On compounds other than oxides and halides in our tests, it missed measured formation enthalpies by 0.06 eV per atom and volumes by 1.6% on average. Its competing phases and elements may have used any of our builds. Put on one zero, their energies agreed within 0.13 meV per atom in nine of ten, but about one magnetic run in fifty ended in another state."}, "notes": ["A learned potential took the relaxation's first steps, and DFT finished it. No distortion of lower symmetry was looked for, except any that an order of spins or orbitals brings, so the crystal may be unstable against one.", "The hull is built from a list of measured and predicted phases of these elements, in the same method. Most of those were relaxed by a learned potential and then loosely by DFT, which in a few left the potential's cell as it was.", "A label such as Ce1 counts that element's sites, in the structure's order.", "The formation energy is relative to fcc Ce, hcp Cd, diamond Si and orthorhombic S₈.", "Our list of phases has no other structure of this formula, so none was compared.", "r²SCAN leaves the 4f electron of trivalent Ce at the Fermi level, which can make an insulator a metal. A partly filled 4f shell has several states in r²SCAN, and a calculation can end in one that is up to 0.1 eV per atom above the lowest.", "r²SCAN can choose the wrong magnetic order, or give one to a crystal that really has none.", "The moment on Ce is the spin alone, without the orbital moment, which opposes the spin and is usually larger."], "caution": "Some of these results are doubtful; see the notes after them.", "values": {"formation_energy_eV_per_atom": -1.895, "energy_above_hull_meV_per_atom": 0, "cohesive_energy_eV_per_atom": 5.18, "band_gap_eV": 0.84, "gap_is_direct": true, "least_direct_gap_eV": 0.84, "density_g_per_cm3": 4.56, "volume_Å3_per_atom": 23.06, "magnetic_order": "ferromagnetic", "kind_of_order_is_decided_in_this_method": false, "net_moment_μB_per_formula_unit": 6.0, "dimensions_of_bonding": 3, "is_polar": true, "nearest_neighbours_Å": {"Si–S": 2.1, "Cd–S": 2.68, "Ce–S": 2.87}, "neighbours": {"Ce1": "8 S at 2.87 to 3.13 Å and 1 Cd at 3.53 Å", "Ce2": "8 S at 2.89 to 3.10 Å", "Cd": "6 S (3 at 2.68 and 3 at 2.71 Å) and 6 Ce (3 at 3.53 and 3 at 3.58 Å) [CdS₆ octahedron, angles 84 to 96°]", "Si1 and Si2": "4 S at 2.10 to 2.14 Å [SiS₄ tetrahedron, angles 106 to 112°]", "S1, S2, S4 and S6": "1 Si at 2.10 to 2.14 Å and 3 Ce at 2.90 to 3.09 Å", "S3 and S5": "1 Cd at 2.68 to 2.71 Å and 4 Ce at 2.87 to 3.13 Å"}, "shortest_distances_of_other_pairs_Å": {"Ce–Si": 3.68}, "lowest_mixture_of_other_formulas": [{"formula": "Ce2SiS5", "space_group": "P2_1/c", "share_of_atoms": 0.696, "formation_energy_eV_per_atom": -1.84, "structure_is_from": "the Materials Project"}, {"formula": "Ce2S3", "space_group": "Pnma", "share_of_atoms": 0.217, "formation_energy_eV_per_atom": -2.422, "structure_is_from": "the Materials Project"}, {"formula": "CdS", "space_group": "P6_3mc", "share_of_atoms": 0.087, "formation_energy_eV_per_atom": -0.81, "structure_is_from": "the Materials Project"}], "energy_above_that_mixture_meV_per_atom": -18}, "structure": {"cell": {"a": 10.311, "c": 5.761}, "sites": [["Ce", "3d", 0.1238, 0.3578, 0], ["Ce", "3d", 0.3579, 0.2335, 0.4945], ["Cd", "1a", 0, 0, 0.7583], ["Si", "1b", "1/3", "2/3", 0.4137], ["Si", "1c", "2/3", "1/3", 0.9063], ["S", "1b", "1/3", "2/3", 0.778], ["S", "1c", "2/3", "1/3", 0.2712], ["S", "3d", 0.0878, 0.2537, 0.5188], ["S", "3d", 0.1153, 0.5905, 0.272], ["S", "3d", 0.2527, 0.1675, 0.0067], ["S", "3d", 0.5248, 0.115, 0.7662]], "relaxed_in": "r²SCAN", "before_relaxation": {"source": "a guess, made by putting other elements into another crystal's structure, and relaxing or resizing it with learned potentials", "space_group": "P3", "cell": {"a": 10.336, "c": 5.738}, "sites": [["Ce", "3d", 0.1205, 0.3573, 0], ["Ce", "3d", 0.3577, 0.2366, 0.4943], ["Cd", "1a", 0, 0, 0.753], ["Si", "1b", "1/3", "2/3", 0.4126], ["Si", "1c", "2/3", "1/3", 0.9057], ["S", "1b", "1/3", "2/3", 0.7768], ["S", "1c", "2/3", "1/3", 0.2706], ["S", "3d", 0.0852, 0.2534, 0.5148], ["S", "3d", 0.1166, 0.5929, 0.2699], ["S", "3d", 0.2524, 0.1696, 0.0037], ["S", "3d", 0.5237, 0.1164, 0.7648]]}}, "notes_on_the_results": {"notes": ["The lowest orders that were compared lie within 1 meV per magnetic atom of each other, so in this method the crystal would order only below about 10 K, if at all, unless other pairs of spins couple more strongly.", "Through its 8 S, each Ce shares faces with 2 Ce and 1 Cd, edges with 4 Ce and 1 Si, and corners with 6 Ce, 1 Cd and 2 Si. Through its 6 S, Cd shares faces with 6 Ce, and corners with 6 Ce. Through its 4 S, each Si shares edges with 3 Ce, and corners with 6 Ce.", "The relaxed crystal is itself among the listed phases, one built by analogy with a form of Pr₆CdSi₂S₁₄.", "The magnetic order is undecided, since the lowest states are too close to rank with confidence.", "The band gap is direct, at K. Both edges of the gap belong to the majority spin. The valence bands are as high at Γ, to within 0.01 eV.", "Beside the open 4f shell of trivalent Ce, the gap in r²SCAN usually opens at the 4f levels, and one of this size was typically a third of HSE06's in our tests."]}, "run_times": {"relaxation_and_ground_state": ["The learned potential PET-MAD, first guess at the structure, which DFT may not use (23 atoms): 15 s on 4 vCPUs (Intel Xeon).", "r²SCAN single point (23 atoms, 24 k-points, spin-polarised): 48 min on 4 vCPUs (Intel Xeon).", "r²SCAN single point, 8 runs (spin-polarised): from 7.5 min (23 atoms, 36 k-points, light settings) to 41 min (23 atoms, 112 k-points) on 16 vCPUs (Intel Xeon), summing to 2.3 h.", "r²SCAN relaxation, with its SCF unconverged (23 atoms, 36 k-points, spin-polarised): 4.4 min on 16 vCPUs (Intel Xeon).", "r²SCAN relaxation (23 atoms, 36 k-points, spin-polarised, 8 steps): 55 min on 16 vCPUs (Intel Xeon).", "r²SCAN single point (23 atoms, 36 k-points, light settings): 85 s on 4 vCPUs (Intel Xeon).", "r²SCAN single point, 15 runs (spin-polarised): from 45 s (23 atoms, 36 k-points, light settings) to 11 min (46 atoms, 56 k-points) on 16 vCPUs, summing to 40 min.", "r²SCAN single point with band energies, 2 runs (23 atoms, 112 k-points, spin-polarised): 23 min (bands at 22 k-points) and 39 min (bands at 63 k-points) on 16 vCPUs (Intel Xeon).", "Together these used 83 vCPU-hours."]}}